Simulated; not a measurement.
{"formula": "LiBa5Nb4O15", "space_group": "R-3m", "property": "relaxed structure and formation energy", "method": {"name": "r²SCAN", "program": "dft", "known_error": "On oxides and halides in our tests, it missed measured formation enthalpies by 0.07 eV per atom and volumes by 1% on average."}, "notes": ["A learned potential took the relaxation's first steps, and DFT finished it. No distortion of lower symmetry was looked for, except any that an order of spins or orbitals brings, so the crystal may be unstable against one.", "The hull is built from a list of measured and predicted phases of these elements, in the same method. Most of those were relaxed by a learned potential and then loosely by DFT, which in a few left the potential's cell as it was.", "In our tests the cohesive energies of 22 transition metals missed by 0.4 eV per atom on average, and a compound carries its elements' errors in proportion.", "The states at the Fermi level are averaged over about 0.1 eV.", "A label such as Ba1 counts that element's sites, in the structure's order.", "The formation energy is relative to bcc Li, bcc Ba, bcc Nb and O₂ molecules.", "Our list of phases has no other structure of this formula, so none was compared.", "Without a U, r²SCAN can turn an insulating oxide or halide with moments into a metal.", "r²SCAN can give a metal moments that are too large, or that the real one lacks, and can choose the wrong order."], "caution": "Some of these results are doubtful; see the notes after them.", "structure": {"cell": {"a": 5.804, "c": 35.757}, "sites": [["Li", "3a", 0, 0, 0], ["Ba", "3b", 0, 0, 0.5], ["Ba", "6c", 0, 0, 0.0967], ["Ba", "6c", 0, 0, 0.3022], ["Nb", "6c", 0, 0, 0.1997], ["Nb", "6c", 0, 0, 0.3978], ["O", "9d", 0.5, 0, 0.5], ["O", "18h", 0.1596, 0.8404, 0.6298], ["O", "18h", 0.165, 0.835, 0.2311]], "relaxed_in": "r²SCAN", "before_relaxation": {"source": "a measured one from the Crystallography Open Database", "space_group": "R-3m", "cell": {"a": 5.801, "c": 35.675}, "sites": [["Li", "3a", 0, 0, 0], ["Ba", "3b", 0, 0, 0.5], ["Ba", "6c", 0, 0, 0.0979], ["Ba", "6c", 0, 0, 0.301], ["Nb", "6c", 0, 0, 0.1999], ["Nb", "6c", 0, 0, 0.3979], ["O", "9d", 0.5, 0, 0.5], ["O", "18h", 0.1613, 0.8387, 0.6296], ["O", "18h", 0.1664, 0.8336, 0.2312]]}}, "values": {"formation_energy_eV_per_atom": -3.141, "energy_above_hull_meV_per_atom": 2, "cohesive_energy_eV_per_atom": 6.34, "band_gap_eV": 0.0, "states_at_fermi_level_per_eV_per_atom": 0.11, "unenhanced_sommerfeld_coefficient_mJ_per_K2_per_mol_of_atoms": 0.26, "density_g_per_cm3": 6.23, "volume_Å3_per_atom": 13.91, "magnetic_order": "ferromagnetic", "kind_of_order_is_decided_in_this_method": false, "net_moment_μB_per_formula_unit": 0.99, "dimensions_of_bonding": 3, "is_polar": false, "nearest_neighbours_Å": {"Nb–O": 1.88, "Li–O": 2.19, "Ba–O": 2.76}, "neighbours": {"Li": "6 O at 2.19 Å [LiO₆ octahedron]", "Ba1 and Ba2": "12 O at 2.76 to 3.01 Å [BaO₁₂ cuboctahedron]", "Ba3": "12 O (9 at 2.91 and 3 at 3.03 Å) [BaO₁₂ cuboctahedron]", "Nb1": "6 O (3 at 2.00 and 3 at 2.05 Å) [NbO₆ octahedron]", "Nb2": "6 O (3 at 1.88 and 3 at 2.16 Å) [NbO₆ octahedron, uneven bonds, angles 85 to 95°]", "O1 and O3": "2 Nb at 2.00 to 2.16 Å (176 to 180° apart) and 4 Ba at 2.86 to 3.03 Å", "O2": "1 Nb at 1.88 Å, 1 Li at 2.19 Å and 4 Ba (1 at 2.76 and 3 at 2.91 Å)"}, "shortest_distances_of_other_pairs_Å": {"Ba–Nb": 3.42, "Li–Ba": 3.46}, "lowest_mixture_of_other_formulas": [{"formula": "LiBa4Nb3O12", "space_group": "P6_3mc", "share_of_atoms": 0.8, "formation_energy_eV_per_atom": -3.149, "structure_is_from": "the Materials Project"}, {"formula": "BaNbO3", "space_group": "Pm-3m", "share_of_atoms": 0.2, "formation_energy_eV_per_atom": -3.116, "structure_is_from": "the Materials Project"}], "energy_above_that_mixture_meV_per_atom": 2}, "measured": ["Measured at 298 K: a = 5.801 Å and c = 35.675 Å (Perejon and Hayward, Dalton Transactions, 2014; COD 7033424). The relaxed volume is 0.3% larger. In the measured cell, the relaxed fractional coordinates put every atom within 0.05 Å of its measured place.", "Measured: volume 13.86 Å³/atom (298 K, diffraction)."], "notes_on_the_results": {"notes": ["Another state ties with parallel spins, which are shown by convention.", "The relaxed crystal is itself among the listed phases, and the Materials Project or the COD lists a sample in its space group.", "The magnetic order is undecided, since the lowest states are too close to rank with confidence.", "The Nb ions lie on a symmetry axis and, by a rough count from the net moment, may have their d level partly filled, and no run started from a Jahn–Teller distortion that alternates from ion to ion. So r²SCAN could have missed a gap that needs such a distortion, or an order of the orbitals or charges.", "Its Fermi level lies about 0.4 eV above a gap of about 2.7 eV, with 1 electron between them for every 25 atoms. A functional without exact exchange, or a high symmetry, can spread out a carrier that the real crystal traps."]}, "run_times": {"relaxation_and_ground_state": ["r²SCAN single point, 4 runs (25 atoms): from 30 s (100 k-points, light settings) to 1.9 min (50 k-points, spin-polarised, light settings) on 4 vCPUs (Intel Xeon), summing to 5.3 min.", "r²SCAN single point, 20 runs (spin-polarised): from 16 s (25 atoms, 100 k-points, light settings) to 2.6 min (50 atoms, 169 k-points) on 16 vCPUs, summing to 15 min.", "r²SCAN relaxation (25 atoms, 196 k-points, spin-polarised, 8 steps): 3.1 min on 16 vCPUs (Intel Xeon).", "r²SCAN single point with band energies, 3 runs (25 atoms, 338 k-points, spin-polarised): from 71 s (bands at 6 k-points) to 91 s (bands at 8 k-points) on 16 vCPUs (Intel Xeon), summing to 4.1 min.", "Together these used 6.2 vCPU-hours."]}}